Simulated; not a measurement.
{"formula": "Co2FeGa", "space_group": "Fm-3m", "property": "shifts of the vibrations at Γ with pressure", "method": {"name": "harmonic modes at Γ, from force constants by displacements in r²SCAN, in cells with 2% less and more volume, with the shape and atoms relaxed, in the same magnetic order", "program": "The DFT code, with our own scripts for the modes and their slopes", "known_error": "In our only test on a metal, Sb, the slope was nearly twice the measured one, while in 14 insulators without moments, half of 62 measured slopes, all under 10 cm⁻¹ per GPa, were met within 0.4."}, "notes": ["A Grüneisen parameter is −d ln ν/d ln V, and a slope is that times the frequency over the bulk modulus, both at zero pressure and 0 K.", "In our tests, two codes' Grüneisen parameters differed by up to 0.15 for lines above 170 cm⁻¹, and mostly by up to 0.4 for those from 90 to 150, and none under 90 was compared.", "The k-points can move a metal's low modes far: in our tests a denser mesh raised one by half in one metal, and made a large imaginary one real in another.", "The remaining notes are on the crystal's structure and ground state.", "r²SCAN can give a metal moments that are too large, or that the real one lacks, and can choose the wrong order."], "caution": "Some of these results are doubtful; see the notes after them.", "values": {"highest_mode_slope_cm-1_per_GPa": 2.5, "highest_mode_gruneisen_parameter": 1.92, "least_gruneisen_parameter_of_modes_from_50_cm-1": 1.92, "modes": [{"frequency_cm-1": 225, "symmetry": "T1u", "allowed_in": "infrared", "gruneisen_parameter": 1.93, "slope_cm-1_per_GPa": 2.2, "kinetic_energy_and_motion": "Fe 54%, Ga 46%"}, {"frequency_cm-1": 249, "symmetry": "T2g", "allowed_in": "Raman", "gruneisen_parameter": 2.07, "slope_cm-1_per_GPa": 2.5, "kinetic_energy_and_motion": "Co 100%"}, {"frequency_cm-1": 268, "symmetry": "T1u", "allowed_in": "infrared", "gruneisen_parameter": 1.92, "slope_cm-1_per_GPa": 2.5, "kinetic_energy_and_motion": "Co 52%, Ga 26%, Fe 23%"}], "bulk_modulus_GPa": 201}, "structure": {"cell": {"a": 5.671}, "sites": [["Co", "8c", 0.25, 0.25, 0.25], ["Fe", "4a", 0, 0, 0], ["Ga", "4b", 0.5, 0.5, 0.5]], "relaxed_in": "r²SCAN", "starting_structure": "a measured one from the Crystallography Open Database"}, "ground_state": {"method": "r²SCAN", "program": "dft", "energy_above_hull_meV_per_atom": 0, "magnetic_order": "ferromagnetic"}, "notes_on_the_results": {"notes": ["If it's really a metal, free electrons largely hide the infrared lines.", "A separate calculation of its harmonic spectrum, by frozen waves, found no imaginary mode at its own wavevectors."]}, "run_times": {"this_property": ["r²SCAN relaxation in a fixed cell, 3 runs (4 atoms, 17×17×17 k-mesh, spin-polarised, 1 step): 13 to 20 s each on 16 vCPUs, summing to 50 s.", "r²SCAN finite-difference Γ-point phonons with their ground state, 3 runs (4 atoms, 16×16×16 k-mesh, spin-polarised): 40 to 80 s each on 16 vCPUs (AMD EPYC), summing to 2.9 min.", "Together these used 60 vCPU-minutes."]}}